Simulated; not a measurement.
{"formula": "Zn2Sn3O8", "space_group": "C2/m", "property": "electronic permittivity and Born charges", "method": {"name": "HSE06 perturbation theory, with the ions held, on the structure from r²SCAN", "program": "dft", "known_error": "In our tests of HSE06 on 19 crystals without moments, the electronic permittivity was typically 2% from the measured one, and at worst 35% too low."}, "notes": ["Those differ slightly, which adds to the error of any difference between the runs, and can by itself fail a check.", "The indices and the reflectance, at normal incidence, hold well below the gap and above the vibrations, and the polarisability is by Clausius and Mossotti's relation. A single permittivity is a mean over directions, and the single index and the reflectance follow from the mean electronic permittivity. The principal indices are listed lowest first, and the birefringence is their spread.", "Tensors have x along a and y in the plane of a and b, and a Born tensor is that of the atom at its site's listed position, with a row for each direction of the field. An element's sites are numbered in the structure's order.", "The structure's stability wasn't tested in HSE06.", "The values leave out spin–orbit coupling.", "The remaining notes are on the crystal's structure and ground state.", "The gap of an oxide of Zn, Cd, In or tetravalent Sn in r²SCAN is often half the real one."], "caution": "Some of these results are doubtful; see the notes after them.", "structure": {"cell": {"a": 10.149, "b": 6.315, "c": 5.4, "beta": 111.95}, "sites": [["Zn", "4i", 0.3298, 0, 0.8698], ["Sn", "2a", 0, 0, 0], ["Sn", "4h", 0, 0.262, 0.5], ["O", "4i", 0.115, 0, 0.7416], ["O", "4i", 0.3823, 0, 0.2626], ["O", "8j", 0.1106, 0.2366, 0.2538]], "relaxed_in": "r²SCAN", "starting_structure": "a calculated one from the Alexandria database"}, "values": {"electronic_permittivity": 3.72, "refractive_index": 1.93, "principal_refractive_indices": [1.82, 1.981, 1.983], "birefringence": 0.163, "reflectance_below_the_gap": 0.101, "electronic_polarisability_Å3_per_formula_unit": 18.2, "electronic_permittivity_tensor": [[3.41, 0, -0.22], [0, 3.93, 0], [-0.22, 0, 3.83]], "born_charges_e": [{"site": "Zn", "mean": 2.29, "tensor": [[2.44, 0, 0.08], [0, 2.18, 0], [0.06, 0, 2.24]]}, {"site": "Sn1", "mean": 3.92, "tensor": [[3.04, 0, -0.64], [0, 4.34, 0], [-0.34, 0, 4.38]]}, {"site": "Sn2", "mean": 3.86, "tensor": [[3.09, 0, -0.45], [0, 4.47, 0], [-0.56, 0, 4.01]]}, {"site": "O1", "mean": -2.23, "tensor": [[-2.29, 0, 0.03], [0, -2.25, 0], [0, 0, -2.15]]}, {"site": "O2", "mean": -1.97, "tensor": [[-1.32, 0, -0.14], [0, -2.2, 0], [-0.09, 0, -2.38]]}, {"site": "O3", "mean": -1.96, "tensor": [[-1.72, -0.3, 0.4], [-0.27, -2.19, -0.23], [0.39, -0.19, -1.96]]}]}, "ground_state": {"method": "r²SCAN", "program": "dft", "energy_above_hull_meV_per_atom": 84, "magnetic_order": "none"}, "notes_on_the_results": {"notes": ["The field's k-mesh was a little too coarse. So HSE06's response is corrected by two thirds of the change that r²SCAN shows from that mesh to a converged one, since HSE06's electronic permittivity changed by about that share in our tests. Uncorrected, the mean electronic permittivity is 3.68."]}, "run_times": {"this_property": ["HSE06 single point (13 atoms, 30 k-points): 12 s on 16 vCPUs (AMD EPYC).", "HSE06 DFPT permittivity and Born charges with their ground state (13 atoms, 30 k-points): 11 min on 16 vCPUs (AMD EPYC).", "r²SCAN DFPT permittivity and Born charges with their ground state (13 atoms, 30 k-points): 41 s on 16 vCPUs (AMD EPYC).", "r²SCAN DFPT permittivity and Born charges with their ground state (13 atoms, 105 k-points, further k-points of its own for the field's response): 52 s on 16 vCPUs (AMD EPYC).", "Together these used 3.3 vCPU-hours."]}}